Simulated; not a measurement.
{"formula": "V2O2IBr", "space_group": "Pmm2", "property": "orbital make-up of the electronic states", "method": {"name": "r²SCAN+U+rVV10 (U = 1 eV on V), with Löwdin's projections of the states", "program": "our DFT code", "known_error": "In our tests on eleven compounds of Cr to Ni, VASP's U, which acts on other orbitals than our DFT code's, gave the d states 1 to 9 points more of the valence edge, in one made the lowest empty state another band's, and moved the d states' centre up by up to 0.4 eV and the anion's p down by up to 0.6 in the five where those were compared, while another choice of orbitals often changes a share by 10 to 60% of itself."}, "notes": ["Our DFT code projects the states on free atoms' orbitals, made orthogonal by Löwdin's method, and our own script averages over energy, so counts and shares are approximate.", "A shell's centre is the mean energy of the middle 80% of its filled states, over all its element's atoms, and its marks are the means around their 10% and 90% points. Its count includes its share of the bonds, so a formally empty shell has one too.", "What a shell has below the lowest energy that is counted, as in the 2s bands of N, O and F, is left out, so its count can be short.", "Energies are from the valence-band top, and states are counted down to −12 eV. A shell may have gaps between its marks, so its centre is a mean and needn't be a level. Weight in a distant band can pull a mark far out, and the centre too.", "The U lowers the filled states of the shell that it acts on and raises the empty ones, so these figures depend on its size.", "The shares of the highest filled and the lowest empty state are means over any states that are degenerate with them. Those within 0.3 eV can differ, since a flatter band nearby can outweigh that state.", "The rest of the states lies in shells that aren't named, such as most elements' outer s, or in no orbital, as between the atoms. Most metals' empty p shells aren't projected on, so their neighbours' counts and shares take in part of that weight.", "These states are calculated without spin–orbit coupling, which would split Br 4p and I 5p.", "The remaining notes are on the crystal's structure and ground state.", "In our tests on oxides, the gap in r²SCAN with a U missed measured ones by 0.5 eV on average, and was about as often too wide as too narrow.", "r²SCAN+U+rVV10 can choose the wrong magnetic order, or give one to a crystal that really has none."], "caution": "The crystal's structure or ground state is in some doubt; see the notes after the results.", "values": {"filled_shells": {"V 3d": {"electrons_per_atom": 3.2, "centre_eV": -2.78, "lower_mark_eV": -6.0, "upper_mark_eV": -0.8}, "O 2p": {"electrons_per_atom": 5.0, "centre_eV": -5.08, "lower_mark_eV": -6.7, "upper_mark_eV": -2.8}, "I 5p": {"electrons_per_atom": 5.3, "centre_eV": -2.69, "lower_mark_eV": -4.6, "upper_mark_eV": -0.9}, "Br 4p": {"electrons_per_atom": 5.4, "centre_eV": -3.39, "lower_mark_eV": -5.0, "upper_mark_eV": -2.2}}, "shares_within_0.3_eV_of_the_valence_band_top_percent": {"I 5p": 73, "V 3d": 23, "O 2p": 3, "Br 4p": 1, "the rest": 1}, "shares_within_0.3_eV_of_the_conduction_band_bottom_percent": {"V 3d": 88, "O 2p": 5, "I 5p": 2, "Br 4p": 2, "the rest": 3}, "shares_of_the_highest_filled_state_percent": {"I 5p": 79, "V 3d": 18, "O 2p": 2, "Br 4p": 1}, "shares_of_the_lowest_empty_state_percent": {"V 3d": 92, "O 2p": 5, "the rest": 3}}, "structure": {"cell": {"a": 3.512, "b": 3.785, "c": 8.728}, "sites": [["V", "1a", 0, 0, 0], ["V", "1d", 0.5, 0.5, 0.1994], ["O", "1b", 0, 0.5, 0.0616], ["O", "1c", 0.5, 0, 0.1371], ["I", "1b", 0, 0.5, 0.4365], ["Br", "1c", 0.5, 0, 0.7895]], "relaxed_in": "r²SCAN+U+rVV10 (U = 1 eV on V)", "starting_structure": "a calculated one from the Open Quantum Materials Database"}, "ground_state": {"method": "r²SCAN+U+rVV10", "program": "our DFT code", "energy_above_hull_meV_per_atom": 43, "magnetic_order": "antiferromagnetic"}, "notes_on_the_results": {"notes": ["The remaining notes are on the crystal's structure and ground state.", "In its magnetic order, a distortion shifts atoms by up to 0.02 Å, which is averaged out in the structure that is given.", "The electrons with a U may settle in several states, and this is the lowest that a search found in this cell."]}, "run_times": {"this_property": ["Our DFT code, r²SCAN+U+rVV10 single point with density of states (24 atoms, 4×4×4 k-mesh, 448-point k-mesh for the density of states, spin-polarised): 2.8 min on 16 vCPUs (Intel Xeon)."]}}